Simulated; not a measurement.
{"formula": "Sc8P3OS4", "space_group": "R-3m", "property": "relaxed structure and formation energy", "method": {"name": "r²SCAN", "program": "dft", "known_error": "On compounds other than oxides and halides in our tests, it missed measured formation enthalpies by 0.06 eV per atom and volumes by 1.6% on average. Its competing phases and elements may have used any of our builds. Put on one zero, their energies agreed within 0.13 meV per atom in nine of ten, but about one magnetic run in fifty ended in another state."}, "notes": ["A learned potential took the relaxation's first steps, and DFT finished it. No distortion of lower symmetry was looked for, except any that an order of spins or orbitals brings, so the crystal may be unstable against one.", "The hull is built from a list of measured and predicted phases of these elements, in the same method. Most of those were relaxed by a learned potential and then loosely by DFT, which in a few left the potential's cell as it was.", "In our tests the cohesive energies of 22 transition metals missed by 0.4 eV per atom on average, and a compound carries its elements' errors in proportion.", "The states at the Fermi level are averaged over about 0.1 eV.", "A label such as Sc1 counts that element's sites, in the structure's order.", "Our list of phases has no other structure of this formula, so none was compared."], "values": {"formation_energy_eV_per_atom": -2.055, "energy_above_hull_meV_per_atom": 89, "cohesive_energy_eV_per_atom": 5.62, "band_gap_eV": 0.0, "states_at_fermi_level_per_eV_per_atom": 0.38, "unenhanced_sommerfeld_coefficient_mJ_per_K2_per_mol_of_atoms": 0.89, "density_g_per_cm3": 3.57, "volume_Å3_per_atom": 17.33, "magnetic_order": "none", "dimensions_of_bonding": 3, "is_polar": false, "nearest_neighbours_Å": {"Sc–O": 2.45, "Sc–P": 2.55, "Sc–S": 2.62}, "neighbours": {"Sc1": "3 P at 2.56 Å and 3 S at 2.62 Å [ScP₃S₃ octahedron]", "Sc2": "1 O at 2.45 Å, 2 P at 2.55 Å and 3 S (2 at 2.63 and 1 at 2.73 Å) [ScOP₂S₃ octahedron, angles 86 to 94°]", "P": "6 Sc (4 at 2.55 and 2 at 2.56 Å)", "O": "6 Sc at 2.45 Å", "S1": "6 Sc at 2.73 Å", "S2": "6 Sc (2 at 2.62 and 4 at 2.63 Å)"}, "shortest_distances_of_other_pairs_Å": {"Sc–Sc": 3.43}, "lowest_mixture_of_other_formulas": [{"formula": "Sc2PS", "space_group": "R-3m", "share_of_atoms": 0.5, "formation_energy_eV_per_atom": -1.966, "structure_is_by_analogy": true}, {"formula": "Sc3PS2", "space_group": "Immm", "share_of_atoms": 0.375, "formation_energy_eV_per_atom": -2.025, "structure_is_from": "Alexandria"}, {"formula": "Sc2O3", "space_group": "Ia-3", "share_of_atoms": 0.104, "formation_energy_eV_per_atom": -3.857, "structure_is_from": "the Materials Project"}, {"formula": "Sc", "share_of_atoms": 0.021}], "energy_above_that_mixture_meV_per_atom": 89}, "structure": {"cell": {"a": 7.29, "c": 18.073}, "sites": [["Sc", "6c", 0, 0, 0.2469], ["Sc", "18h", 0.16, 0.84, 0.5765], ["P", "9d", 0.5, 0, 0.5], ["O", "3b", 0, 0, 0.5], ["S", "3a", 0, 0, 0], ["S", "9e", 0.5, 0, 0]], "relaxed_in": "r²SCAN", "before_relaxation": {"source": "a calculated one from the Alexandria database", "space_group": "R-3m", "cell": {"a": 7.306, "c": 18.092}, "sites": [["Sc", "6c", 0, 0, 0.2473], ["Sc", "18h", 0.1598, 0.8402, 0.5769], ["P", "9d", 0.5, 0, 0.5], ["O", "3b", 0, 0, 0.5], ["S", "3a", 0, 0, 0], ["S", "9e", 0.5, 0, 0]]}}, "notes_on_the_results": {"notes": ["Through its 3 P and 3 S, Sc1 shares edges with 12 Sc, and corners with 6 Sc (Sc–P/S–Sc 180°). Through its 2 P, 1 O and 3 S, Sc2 shares edges with 12 Sc, and corners with 6 Sc (Sc–O/P/S–Sc 180°).", "The formation energy is relative to hcp Sc (ferromagnetic in r²SCAN, unlike the real metal; the moments lower that metal by about 40 meV per Sc atom), black P (measured enthalpies usually start from red P or else from white P, which lies higher), O₂ molecules and orthorhombic S₈.", "No lower state came from starting with parallel or opposed spins."]}, "run_times": {"relaxation_and_ground_state": ["The learned potential PET-MAD, first guess at the structure, which DFT may not use (16 atoms): 11 s on 4 vCPUs (Intel Xeon).", "r²SCAN single point, 7 runs (16 atoms): from 8 s (5×5×5 k-mesh, light settings) to 31 s (5×5×5 k-mesh, spin-polarised, light settings) on 4 vCPUs, summing to 1.9 min.", "r²SCAN single point, 5 runs: from 10 s (16 atoms, 9×9×9 k-mesh) to 17 s (16 atoms, 5×5×5 k-mesh, spin-polarised, light settings) on 16 vCPUs (AMD EPYC), summing to 64 s.", "r²SCAN relaxation (16 atoms, 5×5×5 k-mesh, 4 steps): 12 s on 16 vCPUs (AMD EPYC).", "r²SCAN single point with band energies (16 atoms, 196 k-points, bands at 101 k-points): 12 s on 16 vCPUs (AMD EPYC).", "Together these used 32 vCPU-minutes."]}}